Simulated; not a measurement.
{"formula": "Sc2O2Se", "space_group": "P-3m1", "property": "refractive index and optical absorption", "method": {"name": "r²SCAN by independent particles, moved to HSE06's gap, without excitons, local fields, phonons or spin–orbit coupling", "program": "dft", "known_error": "In our tests on 54 crystals with direct gaps over 1.2 eV, it missed the refractive index measured below the gap by 3% on average, while Abbe numbers were about a quarter too high, and absorption near the edge was often only half the measured."}, "notes": ["The onsets share the error of HSE06's gap. In our tests on 150 semiconductors to which it gave 1 to 4 eV, HSE06 missed the measured gap by 0.3 eV on average, and was up to about 1 eV too narrow in ionic ones.", "The remaining notes are on the crystal's structure and ground state.", "The gap in r²SCAN is typically 20 to 30% too narrow, by our tests."], "caution": "Some of these results are doubtful; see the notes after them.", "values": {"refractive_index_at_long_wavelengths": 2.51, "electronic_permittivity": 6.28, "refractive_index_at_589_nm": 2.67, "refractive_index_at_589_nm_by_polarisation": {"across c": 2.65, "along c": 2.71}, "birefringence_at_long_wavelengths": 0.073, "birefringence_at_589_nm": 0.061, "abbe_number": null, "onset_of_direct_absorption_at_1_per_μm_eV": 3.0, "onset_above_band_gap_eV": 0.9, "onset_of_direct_absorption_at_10_per_μm_eV": 3.12, "direct_absorption_at_589_nm_per_μm": 0, "efficiency_of_an_ideal_solar_cell_0.5_μm_thick_by_direct_absorption_percent": 3.2}, "structure": {"cell": {"a": 3.58, "c": 6.451}, "sites": [["Sc", "2d", "1/3", "2/3", 0.296], ["O", "2d", "1/3", "2/3", 0.6256], ["Se", "1a", 0, 0, 0]], "relaxed_in": "r²SCAN", "starting_structure": "a calculated one from the Alexandria database"}, "ground_state": {"method": "r²SCAN", "program": "dft", "energy_above_hull_meV_per_atom": 11, "magnetic_order": "none"}, "notes_on_the_results": {"notes": ["Every transition is moved up by 0.47 eV, which makes the least direct gap 2.92 eV, as in HSE06. The band gap in HSE06 is 2.10 eV, and without phonons nothing is absorbed between the two.", "The transition across r²SCAN's least direct gap, at Γ, is weak: its Kane energy 2|p|²/m is 0.39 eV, as a mean over polarisations (0.58 across c and 0.00 along c). That is summed over the 2 transitions within about 0.03 eV of the lowest. The first transition at that point whose mean Kane energy is 1 eV or more lies 0.11 eV higher.", "Some polarisation reaches 1 per μm at 2.98 eV, and at 3.15 eV all of them do, a spread of 0.17 eV. By axis, it is first reached at 2.98 eV across c and 3.15 eV along c.", "Up to 10 eV, the mean ε₂, smoothed by 0.1 eV, has peaks of 5.0 at 4.4 eV and 11 at 5.9 eV.", "The mean index rises by 0.1568 from 656 to 486 nm, for an Abbe number of 10.7, which doesn't count, since with phonons the crystal would absorb some of that light across its indirect gap.", "Sunlight (AM1.5G) offers 12.4 mA/cm² above the band gap of 2.10 eV, of which a film 500 nm thick on a mirror, with no reflection at its front, absorbs 2.0 by direct transitions. With only the radiative loss of a perfect absorber with that gap, a film's efficiency would be 3.2%. With so indirect a gap a real film also absorbs with a phonon's help, as silicon does, and could be far more efficient.", "Spin–orbit coupling, which is left out, narrows the least direct gap by 0.14 eV, and may move the onsets by as much.", "The remaining notes are on the crystal's structure and ground state.", "Another structure of this formula, one built by analogy with a form of Sc₂O₂S, in space group P6_3/mmc, lies 11 meV per atom below the crystal."]}, "run_times": {"this_property": ["HSE06 single point with band energies (5 atoms, 243 k-points, bands at 2 k-points): 13 s on 16 vCPUs (AMD EPYC).", "r²SCAN single point with independent-particle optics (5 atoms, 288 k-points, 51 bands, k·p interpolation between the k-points): 29 s on 4 vCPUs (AMD EPYC).", "r²SCAN single point with independent-particle optics (5 atoms, 288 k-points, 1 k-point for the optics, 18 empty bands): 7 s on 4 vCPUs (AMD EPYC).", "Together these used 5.9 vCPU-minutes."]}}